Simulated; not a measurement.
{"formula": "La6ReO12", "space_group": "R-3", "property": "relaxed structure and formation energy", "method": {"name": "r²SCAN", "program": "dft", "known_error": "On oxides and halides in our tests, it missed measured formation enthalpies by 0.07 eV per atom and volumes by 1% on average. Its competing phases and elements may have used any of our builds. Put on one zero, their energies agreed within 0.13 meV per atom in nine of ten, but about one magnetic run in fifty ended in another state."}, "notes": ["A learned potential took the relaxation's first steps, and DFT finished it. No distortion of lower symmetry was looked for, except any that an order of spins or orbitals brings, so the crystal may be unstable against one.", "The values with spin–orbit coupling rest on a further run, with no atom moved and the spins started along c. All the others leave it out.", "The hull is built from a list of measured and predicted phases of these elements, in the same method. Most of those were relaxed by a learned potential and then loosely by DFT, which in a few left the potential's cell as it was.", "In our tests the cohesive energies of 22 transition metals missed by 0.4 eV per atom on average, and a compound carries its elements' errors in proportion.", "A label such as O1 counts that element's sites, in the structure's order.", "The formation energy is relative to double hcp La, hcp Re and O₂ molecules.", "Our list of phases has no other structure of this formula, so none was compared.", "The magnetic orders were compared without spin–orbit coupling, which is strong on Re, and can change which is lowest.", "r²SCAN can choose the wrong magnetic order, or give one to a crystal that really has none."], "caution": "Some of these results are doubtful; see the notes after them.", "structure": {"cell": {"a": 10.309, "c": 9.916}, "sites": [["La", "18f", 0.0479, 0.2558, 0.6491], ["Re", "3a", 0, 0, 0], ["O", "18f", 0.0374, 0.2278, 0.4046], ["O", "18f", 0.0406, 0.1763, 0.8956]], "relaxed_in": "r²SCAN", "before_relaxation": {"source": "a calculated one from the Alexandria database", "space_group": "R-3", "cell": {"a": 10.344, "c": 9.964}, "sites": [["La", "18f", 0.047, 0.2554, 0.6486], ["Re", "3a", 0, 0, 0], ["O", "18f", 0.0368, 0.2274, 0.4043], ["O", "18f", 0.0393, 0.1769, 0.894]]}}, "values": {"formation_energy_eV_per_atom": -3.34, "energy_above_hull_meV_per_atom": 13, "cohesive_energy_eV_per_atom": 6.77, "band_gap_eV": 0.41, "gap_is_direct": false, "least_direct_gap_eV": 0.47, "density_g_per_cm3": 6.61, "volume_Å3_per_atom": 16.01, "magnetic_order": "ferromagnetic", "kind_of_order_is_decided_in_this_method": false, "net_moment_μB_per_formula_unit": 1.0, "formation_energy_with_spin_orbit_eV_per_atom": -3.339, "band_gap_with_spin_orbit_eV": 0.36, "dimensions_of_bonding": 3, "is_polar": false, "nearest_neighbours_Å": {"Re–O": 1.95, "La–O": 2.33}, "neighbours": {"La": "7 O at 2.33 to 2.75 Å", "Re": "6 O at 1.95 Å [ReO₆ octahedron, angles 86 to 94°]", "O1": "4 La at 2.33 to 2.44 Å", "O2": "1 Re at 1.95 Å and 3 La (1 at 2.57, 1 at 2.62 and 1 at 2.75 Å)"}, "shortest_distances_of_other_pairs_Å": {"La–Re": 3.76, "La–La": 3.78}, "lowest_mixture_of_other_formulas": [{"formula": "La2O3", "space_group": "P-3m1", "share_of_atoms": 0.439, "formation_energy_eV_per_atom": -3.683, "structure_is_from": "the Materials Project"}, {"formula": "La3ReO8", "space_group": "P2_1/c", "share_of_atoms": 0.421, "formation_energy_eV_per_atom": -3.106, "structure_is_by_analogy": true}, {"formula": "La2ReO5", "space_group": "I4/m", "share_of_atoms": 0.14, "formation_energy_eV_per_atom": -3.068, "structure_is_from": "the Materials Project"}], "energy_above_that_mixture_meV_per_atom": 13}, "notes_on_the_results": {"notes": ["The lowest orders that were compared lie within 1 meV per magnetic atom of each other, so in this method the crystal would order only below about 10 K, if at all, unless other pairs of spins couple more strongly.", "Through its 7 O, La shares edges with 8 La and 1 Re, and corners with 2 La and 1 Re. Through its 6 O, Re shares edges with 6 La, and corners with 6 La.", "The relaxed crystal is itself among the listed phases, one built by analogy with a form of Ho₆ReO₁₂.", "The magnetic order is undecided, since the lowest states are too close to rank with confidence.", "The gap depends on the order: in r²SCAN and on the same k-points, another state, with opposed spins and no net moment, has a gap that is 0.06 eV wider.", "The band gap is indirect, from Γ to the zone-boundary point k = (0.5, 0, 0.5). Both edges of the gap belong to the majority spin. The least direct gap within one spin lies at a point near k = (0.28, 0, 0.36). Here k is in the reciprocal axes of the conventional cell.", "Without a U, the gap in r²SCAN of a compound with moments on an open d shell can be several times too narrow."]}, "run_times": {"relaxation_and_ground_state": ["The learned potential PET-MAD, first guess at the structure, which DFT may not use (19 atoms): 12 s on 4 vCPUs (Intel Xeon).", "r²SCAN single point, 3 runs (19 atoms, 54 k-points): from 9 s (light settings) to 22 s (spin-polarised) on 4 vCPUs (Intel Xeon), summing to 46 s.", "r²SCAN single point, 7 runs (spin-polarised): from 5 s (38 atoms, 3×3×3 k-mesh, light settings) to 23 s (38 atoms, 80 k-points) on 16 vCPUs, summing to 96 s.", "r²SCAN relaxation (19 atoms, 81 k-points, spin-polarised, 6 steps): 18 s on 16 vCPUs (Intel Xeon).", "r²SCAN single point with band energies, 3 runs (19 atoms, spin-polarised): from 6 s (54 k-points, bands at 14 k-points) to 42 s (160 k-points, bands at 79 k-points) on 16 vCPUs, summing to 78 s.", "r²SCAN+SOC single point with band energies (19 atoms, 54 k-points, bands at 14 k-points): 36 s on 16 vCPUs (Intel Xeon).", "Together these used 65 vCPU-minutes."]}}